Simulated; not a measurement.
{"conductor": "Rh (fcc)", "boundary": "Σ5 (310)[001] symmetric tilt boundary", "disorientation_deg": 36.9, "guest": "Mg", "series": ["The resistance that guests add to the Σ5 (310)[001] symmetric tilt boundary of Rh (fcc)", "The resistance that Mg adds to conductors' grain boundaries"], "method": "Landauer transmission at zero bias between two semi-infinite perfect crystals, from plane-wave PAW DFT in our DFT code, in r²SCAN, PBEsol and LAK (the meta-GGA of Lebeda, Aschebrock and Kümmel), all on one structure. The junction's potential comes from a slab of 80 atoms, with about 15 Å or more of each crystal, k-points that span 38 Å or more, a Gaussian smearing of 0.1 eV and no search for lower electronic states. Each crystal's potential comes from a bulk run of its own. The plane waves fade out smoothly around 450 eV in r²SCAN, 360 eV in PBEsol and 570 eV in LAK. The conductance per area, G, is averaged over the electrons' energies at 300 K, with the atoms at rest, and is summed over 641 inequivalent k-points in r²SCAN, which the program refined. With G₁ and G₂ the perfect crystals' ballistic conductances, the specific resistance is 1/G − (1/G₁ + 1/G₂)/2, a formula that takes the arriving electrons' directions to be randomised. 1 fΩ m² is 10⁻¹⁵ Ω m². Those sizes and methods are of the cell with 4.38 guests per nm². The clean boundary has the same cutoffs, in its own repeat.", "structure_found_by": "The clean boundary is flat, ordered and at 0 K. 3,467 trials on interatomic potentials, ranked by the learned potential PET-MAD, proposed its forms. r²SCAN relaxed the best in a periodic bicrystal, whose boundaries are about 12 Å apart, and this is the lowest that ended soundly, or the simplest that ties with it. It was then set between two perfect crystals at r²SCAN's lattice, which were held at the offset of that bicrystal's grains, and r²SCAN relaxed the 18 Å between them again, in a slab with about 7 Å or more of each. At 1.09 guests per nm², a learned potential proposed the guest's sites, r²SCAN relaxed 6 of them, and the lowest sound one was taken. Each denser cell starts from that site in a smaller repeat, with no new search, so it needn't be the lowest form at its coverage, and whether it would form wasn't calculated. Every cell was relaxed as a bicrystal with guests at one of its two boundaries, whose grains could part and slide, and then between perfect crystals as the clean one was. The guests are an ordered array, and not a random one. The dilute guest had no moment over 0.1 μB, so no cell has spin.", "tests": "On 15 ordered grain boundaries in 11 conductors, 25 Å of each crystal in the slab changed the resistance by at most 0.5%. Relaxing a region about 10 Å thicker around each of those boundaries changed its resistance by at most 2%. As a second code, SIESTA with TBtrans repeated 200 of our smaller ordered boundaries in PBEsol, on the same structures and by the same formula. Of those, 95 had a guest, and 183 were drawn at random. It gave no result on 2 more. Our DFT code's whole resistance differed from SIESTA's by a median 1.3%, and by at most 20%. In seven null tests, in which the guest was the host's own atom in a shaken supercell, the resistance came within 1.5% of the clean boundary's, and our margin for a real change is twice that. Without the refined run, what the guests add in the main method moved by a median 0.2% of the clean boundary's resistance, and by at most 3%, in 51 cells of 19 cases. A null test at copper's coherent twin was then 3.6% off, so without that run the margin is 7% at a boundary that reflects under a tenth.", "lab_check": "We found no usable measurement of what a known amount of an impurity adds to a boundary's resistance. On elemental metals' clean boundaries this method missed its lab check, as in earlier studies, since real polycrystals resisted up to several times as much.", "the_dilute_site": {"about": "In r²SCAN, PBEsol and RPBE, on r²SCAN's structures, scaled to each method's lattice, at a fixed length and at 0 K. A negative energy favours the boundary over the guest's lowest site in the bulk. In 20 tests, twice the area moved such an energy by about 0.04 eV on average (3 to 6% of the mean size), and by 0.2 eV at most. The lab check above isn't of these energies.", "sort": "in place of Rh", "distance_from_the_boundary's_plane_A": 0.73, "segregation_energy_eV": {"r²SCAN": -0.48, "PBEsol": -0.58, "RPBE": -0.5}}, "by_coverage": [{"guests_per_nm2": 1.09, "guests'_spacing_along_their_rows_and_between_those_A": [9.7, 9.5], "doubts": ["Some of these results are doubtful; see the notes after them."], "results": {"r²SCAN": {"specific_resistance_fOhm_m2": 0.507, "conductance_per_fOhm_m2": 1.075, "perfect_crystal's_ballistic_conductance_per_fOhm_m2": 2.36, "percent_of_channels_reflected": 54.5, "program's_estimate_of_the_k_sum's_error_in_the_conductance_percent": 0.9}, "PBEsol": {"specific_resistance_fOhm_m2": 0.517, "conductance_per_fOhm_m2": 1.06, "perfect_crystal's_ballistic_conductance_per_fOhm_m2": 2.35, "percent_of_channels_reflected": 54.9, "program's_estimate_of_the_k_sum's_error_in_the_conductance_percent": 1.0}, "LAK": {"specific_resistance_fOhm_m2": 0.494, "conductance_per_fOhm_m2": 1.094, "perfect_crystal's_ballistic_conductance_per_fOhm_m2": 2.38, "percent_of_channels_reflected": 54.1, "program's_estimate_of_the_k_sum's_error_in_the_conductance_percent": 0.8}}, "clean_boundary's_specific_resistance_fOhm_m2": {"r²SCAN": 0.525, "PBEsol": 0.543, "LAK": 0.502}, "added_resistance_fOhm_m2": {"r²SCAN": -0.018, "PBEsol": -0.026, "LAK": -0.008}, "added_as_percent_of_the_clean": {"r²SCAN": -3, "PBEsol": -5, "LAK": -2}, "agreement": "The change is within our margin of 3% in some of the methods.", "in_r²SCAN": {"guest's_neighbours_within_1.25_times_its_shortest_bonds_A": {"Rh": [2.73, 2.73, 2.79, 2.79, 2.88, 2.88, 2.93, 2.97, 2.97, 3.03, 3.06, 3.13, 3.13, 3.13]}, "widening_over_the_clean_boundary_A": 0.01, "grains'_slide_from_the_start_A": 0.32, "largest_change_in_a_distance_under_3.5_A_from_the_start_A": 0.26, "guest's_Bader_charge_e": 1.62}, "notes_on_the_results": {"doubts": ["In r²SCAN and PBEsol and LAK this cell or the clean one lacks the second, refined self-consistent run, so their difference is less sure.", "In the transmission's longer slab r²SCAN leaves a force of 0.12 eV/Å on a relaxed atom."]}}, {"guests_per_nm2": 4.38, "guests'_spacing_along_their_rows_and_between_those_A": [3.8, 6.0], "doubts": ["Some of these results are doubtful; see the notes after them."], "results": {"r²SCAN": {"specific_resistance_fOhm_m2": 0.547, "conductance_per_fOhm_m2": 1.031, "perfect_crystal's_ballistic_conductance_per_fOhm_m2": 2.36, "percent_of_channels_reflected": 56.4, "program's_estimate_of_the_k_sum's_error_in_the_conductance_percent": 0.8}, "PBEsol": {"specific_resistance_fOhm_m2": 0.553, "conductance_per_fOhm_m2": 1.022, "perfect_crystal's_ballistic_conductance_per_fOhm_m2": 2.35, "percent_of_channels_reflected": 56.5, "program's_estimate_of_the_k_sum's_error_in_the_conductance_percent": 0.7}, "LAK": {"specific_resistance_fOhm_m2": 0.541, "conductance_per_fOhm_m2": 1.041, "perfect_crystal's_ballistic_conductance_per_fOhm_m2": 2.38, "percent_of_channels_reflected": 56.3, "program's_estimate_of_the_k_sum's_error_in_the_conductance_percent": 0.8}}, "clean_boundary's_specific_resistance_fOhm_m2": {"r²SCAN": 0.525, "PBEsol": 0.543, "LAK": 0.502}, "added_resistance_fOhm_m2": {"r²SCAN": 0.023, "PBEsol": 0.01, "LAK": 0.039}, "added_as_percent_of_the_clean": {"r²SCAN": 4, "PBEsol": 2, "LAK": 8}, "agreement": "The change is within our margin of 3% in some of the methods.", "in_r²SCAN": {"guest's_neighbours_within_1.25_times_its_shortest_bonds_A": {"Rh": [2.7, 2.7, 2.83, 2.83, 2.83, 2.83, 3.01, 3.02, 3.06, 3.06, 3.06, 3.06, 3.09, 3.1]}, "widening_over_the_clean_boundary_A": 0.05, "grains'_slide_from_the_start_A": 0.6, "largest_change_in_a_distance_under_3.5_A_from_the_start_A": 0.36, "guest's_Bader_charge_e": 1.62}, "notes_on_the_results": {"doubts": ["From its start at the searched site the grains slid by 0.6 Å, and neighbours' distances changed by up to 0.4 Å. So the boundary has changed its form, and the added resistance includes that.", "In r²SCAN and PBEsol and LAK this cell or the clean one lacks the second, refined self-consistent run, so their difference is less sure.", "In the transmission's longer slab r²SCAN leaves a force of 0.13 eV/Å on a relaxed atom."]}}], "the_boundary": {"about": "In r²SCAN, for the clean boundary in the periodic bicrystal. A bond joins atoms within 3.24 Å. An atom is disturbed if its neighbours lie, as a root mean square, over a tenth of the shortest bond from their places in either grain.", "lattice_constants_A": [3.801, 3.801, 3.801], "energy_J_m2": 1.458, "excess_volume_A3_per_A2": 0.35, "repeat's_area_A2": 22.8, "the_boundary's_plane_is": "a glide plane", "disturbed_atoms_per_nm2": 35.0, "net_bonds_missing_per_nm2": 26.3, "shortest_distances_A": {"bicrystal": {"Rh–Rh": 2.45}, "bulk": {"Rh–Rh": 2.69}}}, "structure_at_4.38_guests_per_nm2": {"guest's_place_among_the_atoms_between_counted_from_0": 14, "repeat_in_the_plane_A": [[3.8006, 0.0, 0.0], [0.0, 6.0093, 0.0]], "lower_crystal": {"fills_the_heights_below_A": 2.574, "vectors_A": [[-3.8006, 0.0, 0.0], [0.0, -6.0093, 0.0], [1.9003, -1.8028, 0.6009]], "atoms_A": [["Rh", -0.002, 4.524, 5.879]]}, "atoms_between_A": [["Rh", 1.899, 1.519, 2.883], ["Rh", -0.002, 5.724, 3.477], ["Rh", 1.899, 3.925, 4.078], ["Rh", -0.002, 2.116, 4.674], ["Rh", 1.899, 0.326, 5.283], ["Rh", -0.002, 4.515, 5.868], ["Rh", 1.899, 2.722, 6.484], ["Rh", -0.002, 0.926, 7.09], ["Rh", 1.899, 5.127, 7.653], ["Rh", -0.002, 3.301, 8.311], ["Rh", 1.899, 1.486, 8.9], ["Rh", -0.002, 5.715, 9.469], ["Rh", 1.899, 3.889, 9.982], ["Rh", 1.899, 0.255, 11.194], ["Mg", -0.002, 2.176, 11.19], ["Rh", 1.899, 3.883, 12.409], ["Rh", -0.002, 5.713, 12.918], ["Rh", 1.899, 1.481, 13.489], ["Rh", -0.002, 3.298, 14.078], ["Rh", 1.899, 5.122, 14.736], ["Rh", -0.002, 0.923, 15.299], ["Rh", 1.899, 2.717, 15.903], ["Rh", -0.002, 4.512, 16.515], ["Rh", 1.899, 0.322, 17.107], ["Rh", -0.002, 2.109, 17.714], ["Rh", 1.899, 3.918, 18.308], ["Rh", -0.002, 5.719, 18.911], ["Rh", 1.899, 1.518, 19.513], ["Rh", -0.002, 3.319, 20.115], ["Rh", 1.899, 5.121, 20.704]], "upper_crystal": {"fills_the_heights_above_A": 21.015, "vectors_A": [[3.8006, 0.0, 0.0], [0.0, 6.0093, 0.0], [-1.9003, 1.8028, 0.6009]], "atoms_A": [["Rh", -0.002, 2.121, 17.709]]}}, "run_times": ["r²SCAN relaxation between two leads, in our DFT code (54 atoms): 8 s on one H200.", "r²SCAN relaxation of a bicrystal and its third vector, in our DFT code, 2 runs (152 atoms): 251 to 262 s each on 32 vCPUs (AMD EPYC, Intel Xeon).", "r²SCAN relaxation between two leads, in our DFT code, 2 runs (54 to 216 atoms): 123 to 344 s each on 32 vCPUs (AMD EPYC, Intel Xeon).", "r²SCAN transmission in our DFT code, 2 runs (80 to 320 atoms): 40 to 271 s each on one H100.", "PBEsol transmission in our DFT code (320 atoms): 267 s on one H100.", "LAK transmission in our DFT code, 2 runs (80 to 320 atoms): 40 to 232 s each on one H100.", "PBEsol transmission in our DFT code, 2 runs (80 atoms): 312 to 911 s each on 32 vCPUs (AMD EPYC, Intel Xeon).", "r²SCAN relaxation of a bicrystal and its third vector, in our DFT code, 2 runs (38 atoms): 18 to 177 s each on 16 vCPUs (AMD EPYC, Intel Xeon).", "r²SCAN transmission in our DFT code (80 atoms): 1,577 s on 32 vCPUs (Intel Xeon).", "LAK transmission in our DFT code (80 atoms): 2,046 s on 32 vCPUs (Intel Xeon)."]}